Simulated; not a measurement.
{"fragment": "POF3", "formula": "POF3", "face": "Rh(211)", "about": "Part of a network of reactions for the thermal atomic layer deposition of Rh on itself. The slab was cut from the crystal at rev-vdW-DF2's lattice (a = 3.811 Å), and is 8.4 Å thick, with its lowest 50% of atoms held. It has (111) terraces three atoms wide, between (100) steps. In rev-vdW-DF2's tests of this slab with Cl, CO and an adatom, a finer k-mesh than the energies' moved an energy of adsorption by up to 0.02 eV (1.3%), a wider cell (where the site was the same) by 0.006 eV (0.4%), and more held layers by 0.03 eV (1.7%), where the percentages are of those energies' mean size. The clean slab has no moment in rev-vdW-DF2, but r²SCAN+rVV10 has a magnetic state that is 2 meV an atom lower, which isn't used.", "method": "Plane-wave PAW DFT. rev-vdW-DF2 made the structures and vibrations, from starts that learned potentials proposed, and r²SCAN+rVV10, optB88-vdW and RPBE are single points on those structures. optB88-vdW is close kin to rev-vdW-DF2, so their agreement shows little, and RPBE has no dispersion, so it binds large fragments too weakly. A star marks what is adsorbed. Each fragment is alone in its cell on a clean face, where a film that grows is crowded and rough. Energies are electronic, with no zero-point energy unless they say so. The slab is Rh72, with its lowest 36 atoms held, in a cell of 1.07 nm² by 25 Å, with a dipole correction. Its k-mesh is 2×2 shifted for structures and 3×3 for energies, which are extrapolated from a Gaussian smearing of 0.2 eV. Each energy had a search for lower electronic states. rev-vdW-DF2's also tested for a magnet, and the other methods have spin only where it found one. Free molecules and solids were relaxed in rev-vdW-DF2 too, in cells and meshes of their own, and each method has one cutoff for them and the slab. Atoms count as bonded within 1.22 times the sum of their covalent radii plus 0.1 Å, and hollows of different stacking aren't told apart. Wavenumbers are with the slab held still, so by the reduced mass the stretch of a bond to one of its atoms is too low, by up to about half where that atom is much the lighter.", "search": "The learned potential PET-MAD relaxed 112 starts, which were made by docking it at random sites. It then tried 96 changes to the lowest. Another learned potential relaxed 144 more starts. DFT relaxed 5 of the proposed structures.", "known_errors": ["Against 9 binding energies of H, O and small molecules on Ru, Rh and Ir, derived from measurements, the mean absolute error was 0.33 eV (29% of the mean size) in rev-vdW-DF2, 0.49 (43%) in r²SCAN+rVV10, 0.33 (29%) in optB88-vdW and 0.29 (25%) in RPBE. In rev-vdW-DF2, all of them were too strong. RPBE's error is mostly that of NH₃ and two alkanes, which it binds too weakly or not at all. In rev-vdW-DF2, 7 differences between them of over 0.2 eV (0.61 on average) were 25% off, and 100% had the right sign. So rev-vdW-DF2 missed our pass mark (0.2 eV and 25%, with differences under 50% off and 85% right in sign). Trends between faces are barely tested. No measured case had a halogen, a precursor or a large ligand, or was on Mo or a compound.", "A random 75 early fragments were searched again, about three times as hard and from another seed. In rev-vdW-DF2 that found a state over 0.1 eV lower (3% of a mean formation energy) in 6 of them, by at most 0.8 eV. The larger ones among them had had about 50 to 65 starts on PET-MAD, where later ones have 112."], "first_starts_that_became_something_else_on_PET-MAD": {"PF2O* + F*": 52}, "adsorption_energy_eV": {"reaction": "POF3(g) → POF3*", "rev-vdW-DF2": -0.86, "r²SCAN+rVV10": -1.05, "optB88-vdW": -0.89, "RPBE": 0.06, "range": "1.11 eV, 155% of their mean size (0.19 eV without RPBE)", "signs": "differ, but only by RPBE's"}, "formation_energy_eV": {"reaction": "H2O(g) + PH3(g) + 3 HF(g) → POF3* + 4 H2(g)", "rev-vdW-DF2": -2.6, "r²SCAN+rVV10": -3.09, "optB88-vdW": -2.81, "RPBE": -1.17, "range": "1.92 eV, 79% of their mean size (0.49 eV without RPBE)", "signs": "agree"}, "desorption": {"about": "Whole, by detailed balance with an ideal gas, assuming that every collision sticks with no barrier, on 15 sites a nm². It may react sooner. The adsorbate's atoms vibrate harmonically on a rigid slab, with imaginary modes and those under 50 cm⁻¹ raised to that, which understates the entropy of what is loosely bound.", "°C": [200, 300, 400], "rev-vdW-DF2_zero_point_change_on_adsorbing_eV": -0.03, "free_energy_of_adsorption_at_10_Pa_eV": {"rev-vdW-DF2": [0.39, 0.64, 0.89], "r²SCAN+rVV10": [0.2, 0.45, 0.7], "optB88-vdW": [0.35, 0.61, 0.86]}, "log10_rate_constant_per_s": {"rev-vdW-DF2": [8.0, 9.5, 10.5], "r²SCAN+rVV10": [6.0, 7.8, 9.1], "optB88-vdW": [7.6, 9.2, 10.2], "range": [2.0, 1.7, 1.4]}, "unbound_at_this_structure_or_too_weakly_bound_for_a_rate_in": ["RPBE"]}, "in_rev-vdW-DF2": {"bonded": "O to 2 Rh; P to 1 Rh", "bonds_to_the_slab_Å": {"O1–Rh(s)": [2.06, 2.06], "P2–Rh(s)": [2.29]}, "own_bonds_Å": {"O1–P2": 1.78, "P2–F3": 1.59, "P2–F4": 1.59, "P2–F5": 1.66}, "bader_charge_e": -0.66, "bader_charges_e": {"O1": -1.03, "P2": 2.75, "F3": -0.79, "F4": -0.79, "F5": -0.8}, "work_function_eV": {"clean": 5.15, "with_it": 5.8}, "d_band_centre_of_the_bonded_atoms_when_clean_eV": -1.69, "largest_move_of_a_slab_atom_Å": 0.11, "wavenumbers_cm-1": "45 83 84 161 180 193 292 388 424 441 495 553 627 787 829", "poses_and_their_eV_above_it_on_the_structures_mesh": [["O to 2 Rh; P to 1 Rh", 0.0], ["O to 1 Rh", 0.31], ["O to 2 Rh; P to 2 Rh", 0.32]], "structure_Å": "O1 0.00 0.00 1.54; P2 -1.11 -1.38 1.66; F3 -2.04 -0.51 2.62; F4 -0.08 -2.10 2.62; F5 -2.15 -2.66 1.83; Rh(s) 1.31 -0.54 0.05; Rh(s) -0.79 1.18 0.05; Rh(s) -1.15 -1.41 -0.62"}, "doubts": ["Some of these results are doubtful; see the notes after them."], "notes_on_the_results": {"doubts": ["In DFT 1 of its 5 starts didn't stay whole, and the lowest of those became PF2O* + F*, so this minimum may be a high and short-lived one, whose energy is no guide to how strongly the face binds it."]}, "run_times": ["a search for a fragment's poses with the learned potential PET-MAD (77 atoms): 998 s on 16 vCPUs (Intel Xeon).", "relaxations with a learned potential, and not DFT (77 atoms): 34 s on one shared H100.", "rev-vdW-DF2 relaxation of a slab, 6 runs (72 to 77 atoms): 34 to 487 s each on 16 vCPUs (AMD EPYC, Intel Xeon).", "rev-vdW-DF2 single point on a slab, with a search for lower electronic states, 3 runs (72 to 77 atoms): 25 to 405 s each on 16 vCPUs (AMD EPYC).", "r²SCAN+rVV10 single point on a slab, with a search for lower electronic states, 2 runs (72 to 77 atoms): 122 to 249 s each on 16 vCPUs (AMD EPYC, Intel Xeon).", "optB88-vdW single point on a slab, with a search for lower electronic states, 2 runs (72 to 77 atoms): 38 to 133 s each on 16 vCPUs (AMD EPYC, Intel Xeon).", "RPBE single point on a slab, with a search for lower electronic states, 2 runs (72 to 77 atoms): 29 to 38 s each on 16 vCPUs (AMD EPYC).", "rev-vdW-DF2 force constants of an adsorbate by finite differences in the DFT code (77 atoms): 816 s on 16 vCPUs (AMD EPYC)."]}